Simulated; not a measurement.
{"title": "Diffusion of Sb through hexagonal MoC, by C vacancies", "series": ["Guests in hexagonal MoC, on the C site", "Sb in conducting carbides, on a non-metal's site"], "method": "Plane-wave PAW DFT in our DFT code, in a neutral periodic cell of the ideal crystal, of fixed size, at 0 K, with no zero-point energy or spin–orbit coupling. The learned potential PET-OMat-S 1.0 proposed starting structures, and gives none of the values. r²SCAN relaxed them with quicker settings: a 2×2×2 k-mesh, a smearing of 0.2 eV, coarser grids, larger cores for a host's late metals, and plane waves that fade out around 390 eV. r²SCAN's energies are single points at those structures, on a 6×6×6 mesh (interpolated from a coarser one) with that cutoff at 450 eV and a search for lower electronic and magnetic states, and are extrapolated from a smearing of 0.1 eV to none. PBEsol, RPBE and optB86b-vdW gave single points on the coarse mesh, with spin only where r²SCAN has moments and with those structures stretched to each one's own lattice, and take r²SCAN's correction for the mesh.", "search": "The potential found 11 forms and tried 55 paths between them. r²SCAN then made 14 relaxations, screened the saddles that could matter by single points, and made 7 climbing-image elastic bands, from bent starts. No saddle's vibrations were calculated. The search allows one vacancy, within 5.1 Å of the guest, and at most one host atom on a wrong site, so it leaves out clusters of vacancies. This is diffusion through the perfect lattice, while in a real film grain boundaries are often much faster.", "definitions": "The migration barrier is the highest saddle of the lowest path found on which the guest can travel without end, over the defect's lowest form. The pair has to travel as a whole, so the vacancy must also get round the guest, or leave it and come back. A binding energy is positive where the two attract. The activation energies are the highest saddle over the lone guest on its site, with and without the cost of making the vacancy, and hold at low temperature while few guests are paired. But where a vacancy costs less than the binding energy, most guests on these sites are paired in equilibrium, so the one with equilibrium vacancies counts from the pair, and equals the migration barrier. Clusters aren't allowed for. A guest that prefers another sort of site has to pay that difference too. A removed host atom goes to a reservoir at either of two limits. Each is where the host meets that pure element (body-centred cubic Mo; diamond) or, if that comes first, where the other element's vacancies cost nothing. Each method has its own limits, which are named as in r²SCAN. These are outer bounds, which ignore antisites, the host's other compounds and any that the guest would form. A relaxation volume is by how much the defect would swell the crystal at a fixed shape (which the bulk modulus also assumes), and directions are on the conventional cell's three axes.", "known_errors": "Against measurements, the main method's activation energies with equilibrium vacancies, taken at a pure element's chemical potential or midway between the two and not at these records' narrower limits, were 51% off on average (2.25 eV, and at worst 101% too high, for Mo in MoSi₂) for 10 cases in TiC, ZrC, NbC, NiAl, MoSi₂, TiSi₂, CoSi₂ and TiN, and 9 were too high. That misses our mark for the values. The other functionals erred alike. The cell's size and the search's limits explain a part. The rest, which wasn't tested, is probably that real samples are off stoichiometry, and diffuse by clusters of defects or along boundaries. So diffusion in a real film may be many decades faster. The barrier wasn't checked apart from the other terms. In tests, a final mesh 1.6 times as dense moved 9 barriers by 0.01 eV on average (0.4% of their size, and 0.03 eV at most), and 21 vacancies' formation energies by 0.03 eV on average (1.4% of their size, and 0.13 eV at most). Cells of twice the size moved 14 barriers by 0.09 eV on average (3.0% of their size, and 0.39 eV at most), and 12 vacancies' formation energies by 0.07 eV on average (2.3% of their size, and 0.29 eV at most). VASP in our DFT code's place moved 7 barriers by 0.01 eV on average (0.3% of their size, and 0.02 eV at most), and 4 vacancies' formation energies by 0.01 eV on average (0.3% of their size, and 0.02 eV at most). The search can miss a lower path or form. Of 53 routes that a test searched again, twice as hard and with other potentials, 4 ended with a saddle or a resting form over 0.1 eV lower, and 2 with one that much higher, by up to 23% of the barrier. Binding energies are less sure in proportion. The denser mesh moved 7 of them by 0.03 eV on average (9% of their size, and 0.06 eV at most), and the larger cells moved 10 by 0.04 eV (10%, and 0.14 eV at most).", "host": {"name": "hexagonal MoC", "structure": "WC type", "space_group": "P-6m2 (187)", "r²SCAN lattice constants, Å": [2.912, 2.912, 2.817], "r²SCAN bulk modulus, GPa": 365, "supercell": "128 sites, at least 11.27 Å from their images", "formation energy, eV per atom": {"r²SCAN": -0.21, "PBEsol": -0.23, "RPBE": -0.18, "optB86b-vdW": -0.23}, "r²SCAN mean Bader charges, e": {"Mo": 1.34, "C": -1.34}, "r²SCAN chemical potentials, in eV from the pure elements'": {"Mo-rich": {"Mo": 0.0, "C": -0.43}, "C-rich": {"Mo": -0.43, "C": 0.0}}}, "values": {"migration barrier, eV": {"r²SCAN": 3.5, "PBEsol": 3.42, "RPBE": 3.3, "optB86b-vdW": 3.35}, "vacancy's formation energy, eV": {"against pure C": {"r²SCAN": 2.1, "PBEsol": 2.12, "RPBE": 1.87, "optB86b-vdW": 2.12}, "Mo-rich": {"r²SCAN": 1.68, "PBEsol": 1.67, "RPBE": 1.5, "optB86b-vdW": 1.67}, "C-rich": {"r²SCAN": 2.1, "PBEsol": 2.12, "RPBE": 1.87, "optB86b-vdW": 2.12}}, "activation energy with equilibrium vacancies, eV": {"Mo-rich": {"r²SCAN": 4.86, "PBEsol": 4.85, "RPBE": 4.51, "optB86b-vdW": 4.77}, "C-rich": {"r²SCAN": 5.29, "PBEsol": 5.3, "RPBE": 4.88, "optB86b-vdW": 5.22}}, "binding energy of the lowest pair, eV": {"r²SCAN": 0.31, "PBEsol": 0.24, "RPBE": 0.29, "optB86b-vdW": 0.25}, "activation energy at a fixed concentration of vacancies, eV": {"r²SCAN": 3.19, "PBEsol": 3.18, "RPBE": 3.01, "optB86b-vdW": 3.1}, "r²SCAN binding energy of a pair 5.04 Å apart, partly with the quicker settings, eV": 0.1, "the path's highest hop that moves the guest": {"in which": "the guest moves 2.73 Å", "its top over the lowest pair, eV": {"r²SCAN": 3.5, "PBEsol": 3.42, "RPBE": 3.3, "optB86b-vdW": 3.35}}, "directions": "That barrier is for travel within the (0 0 1) plane or any equivalent. A vacancy that goes further than 5.1 Å from the guest wasn't tried, and might open more directions at that barrier.", "migration barrier in all three dimensions (an upper bound), eV": {"r²SCAN": 4.79, "PBEsol": 4.94, "RPBE": 4.51, "optB86b-vdW": 4.75}, "agreement": "r²SCAN, PBEsol, RPBE and optB86b-vdW put the migration barrier from 3.30 to 3.50 eV, a spread of 6% of r²SCAN's value."}, "rates": {"about": "Each is log₁₀ of a rate in s⁻¹, as ν exp(−E/kT) with that functional's energy. ν is 4.3 THz, the frequency in a sine-shaped well of the limiting hop's r²SCAN height, length and mass. That leaves out the entropy and the number of equivalent hops, which can add two or more decades, and an error of 0.1 eV is 0.75 decades at 400 °C.", "one pair's passages over the highest saddle": {"100 °C": {"r²SCAN": -34.6, "PBEsol": -33.6, "RPBE": -31.9, "optB86b-vdW": -32.6}, "400 °C": {"r²SCAN": -13.6, "PBEsol": -13.0, "RPBE": -12.0, "optB86b-vdW": -12.4}, "800 °C": {"r²SCAN": -3.8, "PBEsol": -3.4, "RPBE": -2.8, "optB86b-vdW": -3.1}}}, "the lowest form, in r²SCAN": {"form": "The guest is on a site of C, 0.16 Å from its centre. Empty site: C (2.7 Å from the guest).", "guest's nearest atoms' distances, Å": {"Mo": [2.42, 2.42, 2.42, 2.47, 2.47, 2.47], "C": [2.97, 2.97, 2.97, 2.97, 2.97, 2.97, 2.98]}, "guest's Bader charge, e": -0.14, "guest's Bader volume, Å³": 16.2, "guest's moment, μB": 0.0, "relaxation volume, Å³": 19.5, "atoms around the guest (x y z from it, Å)": "Mo 1.73 1.00 -1.36; Mo -1.73 1.00 -1.36; Mo 0.00 -2.00 -1.36; Mo 0.00 -1.83 1.66; Mo 1.58 0.92 1.66; Mo -1.58 0.92 1.66; C -2.96 0.02 0.16; C -1.46 -2.58 0.17; C 2.96 0.02 0.16; C 1.46 -2.58 0.17; C -1.50 2.56 0.16; C 1.50 2.56 0.16; C 0.00 0.00 2.98"}, "the highest saddle, in r²SCAN": {"on a hop in which": "the guest moves 2.73 Å", "guest's nearest atoms' distances, Å": {"C": [2.21], "Mo": [2.34, 2.34, 2.51, 2.51, 2.51, 2.51]}, "guest's Bader charge, e": -0.2, "guest's Bader volume, Å³": 16.9, "guest's moment, μB": -0.01, "relaxation volume, Å³": 20.9, "atoms around the guest (x y z from it, Å)": "C -1.91 1.11 0.00; Mo 1.39 -0.80 -1.70; Mo 1.39 -0.80 1.70; Mo -1.90 -0.64 -1.50; Mo -1.90 -0.64 1.50; Mo -0.39 1.97 -1.50; Mo -0.39 1.97 1.50; C 2.65 -1.53 0.00; C -0.31 -1.53 -2.86; C -0.31 -1.53 2.86; C 1.17 1.04 -2.85; C 1.17 1.04 2.85; Mo -0.30 -3.17 -1.45; Mo -0.30 -3.17 1.45"}, "path": {"about": "Energies here are r²SCAN's with the quicker settings, over form A, which is the lowest with the final ones. These hops can be repeated without end, and each round advances the guest by 2.52 Å along [1 -1 0] on average.", "forms": {"A": {"energy, eV": 0.0, "form": "The guest is on a site of C, 0.16 Å from its centre. Empty site: C (2.7 Å from the guest)."}, "B": {"energy, eV": 0.06, "form": "The guest is on a site of C, 0.1 Å from its centre. Empty site: C (2.8 Å from the guest)."}, "C": {"energy, eV": 2.07, "form": "The guest is on a site of C, 0.22 Å from its centre. Empty or shared sites: C (2.7 Å from the guest), C (2.7 Å from the guest). An atom of C (3.3 Å from the guest) lies off the sites, 1.5 Å from an atom of C."}, "D": {"energy, eV": 2.86, "form": "The guest is on a site of C, 0.09 Å from its centre. Empty or shared sites: C (2.8 Å from the guest), C (5.0 Å from the guest). An atom of C (4.4 Å from the guest) lies off the sites, 1.6 Å from an atom of C."}, "E": {"energy, eV": 0.45, "form": "The guest is on a site of C, 0.0 Å from its centre. Empty site: C (5.0 Å from the guest)."}}, "hops": [{"from": "B", "to": "C", "in which": "an atom of C moves 1.7 Å", "top, eV": 2.55}, {"from": "C", "to": "B", "in which": "an atom of C moves 1.7 Å", "top, eV": 2.55}, {"from": "B", "to": "D", "in which": "an atom of C moves 1.62 Å", "top, eV": 2.94}, {"from": "D", "to": "E", "in which": "an atom of C moves 1.64 Å", "top, eV": 2.99}, {"from": "E", "to": "D", "in which": "an atom of C moves 1.64 Å", "top, eV": 2.99}, {"from": "D", "to": "B", "in which": "an atom of C moves 1.62 Å", "top, eV": 2.94}, {"from": "B", "to": "B", "in which": "the guest moves 2.73 Å", "top, eV": 3.47}]}, "run_times": ["r²SCAN relaxation of the perfect supercell, in our DFT code (128 atoms): 54 s on 16 vCPUs (AMD EPYC).", "r²SCAN single points at the full cutoff, on the fine mesh with a search for lower electronic states, and on the coarse mesh, in our DFT code, 2 runs (127 to 128 atoms): 450 to 509 s each on 16 vCPUs (AMD EPYC).", "single points in PBEsol, RPBE, optB86b-vdW, in our DFT code, 2 runs (127 to 128 atoms): 96 to 125 s each on 8 vCPUs (AMD EPYC).", "relaxations of a reference crystal or molecule in each functional, in our DFT code, 8 runs (1 to 8 atoms): 5 to 57 s each on 8 vCPUs (AMD EPYC).", "a search for forms and paths with the learned potential PET-OMat-S 1.0, which only proposes structures (127 atoms): 790 s on 8 vCPUs (AMD EPYC).", "a stretch of the search for the lowest path, which is many r²SCAN relaxations and elastic bands, in our DFT code (127 atoms): 133 s on one H100.", "r²SCAN single points at the full cutoff, on the fine mesh with a search for lower electronic states, and on the coarse mesh, in our DFT code, 5 runs (127 to 128 atoms): 29 to 80 s each on one H100.", "single points in PBEsol, RPBE, optB86b-vdW, in our DFT code, 2 runs (127 to 128 atoms): 17 to 43 s each on one H100.", "a search for single sites' forms with the learned potential PET-OMat-S 1.0, which only proposes structures, 2 runs (127 to 128 atoms): 62 to 516 s each on 4 vCPUs (AMD EPYC).", "r²SCAN relaxations of one site, in our DFT code, 2 runs (127 to 128 atoms): 56 to 161 s each on 8 vCPUs (AMD EPYC, AMD EPYC 9755)."]}